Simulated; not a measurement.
{"formula": "C10H12Cl2CuO6", "space_group": "C2/c", "property": "surface energy and band edges", "of": {"face": "(1 1 0)", "termination": "H, with CuCO at 0.33 Å beneath it as cut"}, "method": {"name": "r²SCAN+rVV10 on a slab, with HSE06 for the band edges that are marked so", "program": "dft"}, "notes": ["The cut breaks 6.7 Cu–O (1.96 to 2.32 Å) and 2.2 H–C (1.10 Å) bonds per nm², besides 2.2 H···O (1.90 Å) hydrogen bonds, for the two new faces together.", "The slab is bare and stoichiometric. A learned potential (PET-OMat) chose its cut and starting positions, from which r²SCAN+rVV10 relaxed it, with its middle held.", "The remaining notes are on the crystal's structure and ground state.", "r²SCAN binds monovalent Cu in oxides too weakly against divalent Cu and the metal, by about 0.1 eV for each Cu atom in our test against measurement. So it makes Cu₂O unstable against CuO and Cu, though the real one is stable. r²SCAN binds monovalent Cu in halides too weakly against divalent Cu and the metal, by 0.3 to 0.5 eV for each Cu atom in our tests against measurement. So it makes the real CuCl, CuBr and CuI unstable, and halides with less Cu too stable.", "Without a U, the gap in r²SCAN+rVV10 of a compound with moments on an open d shell can be several times too narrow.", "r²SCAN+rVV10 can choose the wrong magnetic order, or give one to a crystal that really has none."], "caution": "Some of these results are doubtful; see the notes after them.", "structure": {"cell": {"a": 17.075, "b": 7.626, "c": 9.987, "beta": 108.81}, "sites": [["Cu", "4e", 0, 0.057, 0.25], ["H", "8f", 0.098, 0.0835, 0.0753], ["H", "8f", 0.129, 0.2166, 0.6567], ["H", "8f", 0.1948, 0.113, 0.8109], ["H", "8f", 0.2026, 0.0772, 0.5094], ["H", "8f", 0.2258, 0.3072, 0.3506], ["H", "8f", 0.2672, 0.0392, 0.1576], ["C", "8f", 0.0303, 0.2861, 0.8244], ["C", "8f", 0.0305, 0.3972, 0.3246], ["C", "8f", 0.0603, 0.4439, 0.8913], ["C", "8f", 0.1668, 0.0998, 0.6964], ["C", "8f", 0.2316, 0.0814, 0.6241], ["O", "8f", 0.0502, 0.1358, 0.8794], ["O", "8f", 0.05, 0.2483, 0.3799], ["O", "8f", 0.115, 0.0524, 0.1752], ["Cl", "8f", 0.1307, 0.4424, 0.0589]], "relaxed_in": "r²SCAN+rVV10", "starting_structure": "a measured one from the Crystallography Open Database", "slab": {"atoms": 248, "thickness_A": 27.6, "surface_cell": {"a": 9.35, "b": 9.99, "gamma": 107.1}}}, "values": {"surface_energy_J_per_m2": null, "ionisation_energy_eV": null, "electron_affinity_eV": null}, "ground_state": {"method": "r²SCAN+rVV10", "program": "dft", "energy_above_hull_meV_per_atom": 262, "magnetic_order": "antiferromagnetic"}, "notes_on_the_results": {"notes": ["Those differ slightly, which adds to the error of any difference between the runs, and can by itself fail a check.", "The slab, or the cell that it's set against, may not have kept the crystal's state of spins and orbitals, since the slab has under a quarter of that cell's gap. So its figures are unreliable, and none is given as a value.", "The remaining notes are on the crystal's structure and ground state.", "Its volume ends 8% smaller than in the measured structure from which it began. The calculation leaves out thermal and zero-point expansion."], "on_the_method": {"known_error": "None applies, since it gives no value."}}, "run_times": {"this_property": ["The learned potential PET-OMat, first guess at the structure, which DFT may not use (124 atoms): 32 s on 4 vCPUs (Intel Xeon).", "The learned potential PET-OMat, screening and relaxations of candidate slabs, 2 runs: 11 s (at most 96 atoms) and 13 min (at most 200 atoms, 1 face) on 16 vCPUs (AMD EPYC).", "r²SCAN+rVV10 relaxation in a fixed cell (124 atoms, 9 k-points, spin-polarised, cell with vacuum, 33 steps): 3.1 h on 16 vCPUs (AMD EPYC).", "r²SCAN+rVV10 relaxation in a fixed cell (124 atoms, 16 k-points, spin-polarised, cell with vacuum, 2 steps): 3.2 min on 16 vCPUs (AMD EPYC).", "r²SCAN+rVV10 relaxation in a fixed cell (248 atoms, 16 k-points, spin-polarised, cell with vacuum, 28 steps): 26 min on 32 vCPUs (AMD EPYC).", "r²SCAN+rVV10 single point, 3 runs (124 atoms, spin-polarised): from 82 s (9 k-points, cell with vacuum) to 6.3 min (36 k-points, cell with vacuum) on 16 vCPUs (AMD EPYC), summing to 12 min.", "r²SCAN+rVV10 single point (248 atoms, 36 k-points, spin-polarised, cell with vacuum): 18 min on 32 vCPUs (Intel Xeon).", "r²SCAN+rVV10 single point with band energies (248 atoms, 36 k-points, bands at 14 k-points, spin-polarised, cell with vacuum): 25 min on 32 vCPUs (Intel Xeon).", "r²SCAN+rVV10 single point with band energies, 2 runs (124 atoms, bands at 1 k-point, spin-polarised): 25 s (8 k-points) and 35 s (18 k-points) on 16 vCPUs (AMD EPYC).", "HSE06 single point, 2 runs (124 atoms, spin-polarised): 51 s (4 k-points) and 11 min (9 k-points, cell with vacuum) on 32 vCPUs (AMD EPYC).", "Together these used 102 vCPU-hours."]}}